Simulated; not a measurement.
{"formula": "YSbSe3", "space_group": "P2_1/m", "property": "point defect", "of": {"defect": "interstitial Se"}, "method": {"name": "r²SCAN+rVV10 supercell at one k-point, searched from several starting structures in PBEsol, corrected for its size, and set against HSE06's band edges", "program": "VASP 6.6.1, with our DFT code for the band edges and the permittivity, and pydefect 0.10.1 for the correction"}, "notes": ["Charges from 0 to −2 were calculated, in a supercell of 50 atoms whose images lie 10.9 Å apart. There, at one mean-value k-point, away from Γ, VASP relaxed nine defect structures with PBEsol, and then, with r²SCAN+rVV10, the best at each charge that the defect held. A relaxation stops, often at its first step in the second functional, once it is predicted to gain under 4 meV more in the first or 8 meV in the second, and that gain is counted. One that runs out of steps may have up to 50 meV left. The size correction (after Kumagai and Oba) uses a static permittivity of 8 to 28 by axis.", "Each charge's spin was chosen at a k-point that splits degenerate levels, and in PBEsol unless another came close there, so a higher one may be the true one. Only its likeliest places were calculated, so a lower one may have been missed. Only the nearest neighbours are listed, so longer bonds may be left out.", "The remaining notes are on the crystal's structure and ground state.", "Without spin–orbit coupling, a narrow gap in r²SCAN+rVV10 of a compound of Sb, Te, Hg or Tl can be too wide as well as too narrow."], "structure": {"cell": {"a": 7.237, "b": 4.044, "c": 9.69, "beta": 90.37}, "sites": [["Y", "2e", 0.0745, 0.25, 0.1839], ["Sb", "2e", 0.4128, 0.25, 0.7979], ["Se", "2e", 0.1, 0.25, 0.6569], ["Se", "2e", 0.4211, 0.25, 0.3424], ["Se", "2e", 0.7718, 0.25, 0.9921]], "relaxed_in": "r²SCAN+rVV10", "starting_structure": "a calculated one from the Alexandria database"}, "values": {"host_band_gap_eV": 1.33, "stable_charges": [0, -2], "further_charges_may_be_stable": true, "transition_levels": [{"charges": "0/-2", "above_valence_band_eV": 0.75, "below_conduction_band_eV": 0.58}], "formation_energy_with_fermi_level_at_valence_band_top_eV": {"0": 1.07, "-1": 2.27, "-2": 2.57}, "formation_energy_with_fermi_level_in_mid_gap_eV": 1.07, "growth_for_these_energies": {"favours_the_defect": "most", "chemical_potentials_from_elements_at_0_K_eV": {"Se": -0.23}, "in_equilibrium_with": ["the phases into which the crystal would decompose, in its place", "solid Y₂Se₃ from the Materials Project", "solid Y₈Se₁₅ (structure by analogy)"]}, "opposite_growth": {"chemical_potentials_from_elements_at_0_K_eV": {"Se": -0.48}, "in_equilibrium_with": ["the phases into which the crystal would decompose, in its place", "elemental Sb", "solid Sb₂Se₃ from the Materials Project"], "adds_to_formation_energy_eV": 0.25}, "capture_of_a_carrier": {"charge_before": -1, "captures": "electron", "zero_phonon_line_eV": 1.03, "relaxation_energy_eV": 0.32, "mean_phonon_energy_meV": 20, "huang_rhys_factor": 16.1, "classical_barrier_to_nonradiative_capture_eV": 0.4, "emission_peak_if_radiative_eV": 0.71, "emission_width_at_300_K_eV": 0.31}}, "ground_state": {"method": "r²SCAN+rVV10", "program": "our DFT code", "energy_above_hull_meV_per_atom": 30, "magnetic_order": "none"}, "notes_on_the_results": {"notes": ["Aligned by the mean electrostatic potential, HSE06's valence-band top lies 0.14 eV below r²SCAN+rVV10's, and its conduction-band bottom 0.16 eV above r²SCAN+rVV10's, whose gap is 1.03 eV with the supercell's settings. These values leave out spin–orbit coupling, which narrows the ground state's gap by 0.05 eV. Unless it is said below, a deep level stays put while those edges move, so its depth changes by that edge's shift.", "The level (0/−2) takes more than one electron at once (negative U), and there the charge −1 lies 0.45 eV higher.", "At a charge of −2, it has 1 Sb at 2.61 Å, 2 Y at 2.86 Å and 3 Se at 2.91 to 2.98 Å. At a charge of 0, it has 1 Se at 2.36 Å and 2 Y at 2.75 to 2.84 Å, and one Se atom has moved 1.1 Å away from it.", "These energies put the crystal 30 meV per atom above its competing phases of other formulas, so it is taken as level with them, which narrows the chemical potentials' range or fixes them. From its element at 0 K, whatever else that would form, it costs 0.23 eV less.", "At a charge of −1 the defect can capture an electron from the conduction-band bottom, which frees 1.03 eV. The atoms then move, by 3.0 amu^½ Å in mass-weighted distance, and give 0.32 eV to phonons, so the emission peaks at 0.71 eV. Of that relaxation, 0.10 eV is the correction for the cell's size, mostly for the ions' polarisation beyond it. The motion and its forces are only those within the cell. By the forces that set off that motion, the phonons' mean energy is 20 meV, and so the Huang–Rhys factor is 16. That makes the band 0.19 eV wide at half its height in the cold, and 0.31 eV at 300 K. The two states' parabolas cross 0.40 eV up, which is the classical barrier to capture without light. Any error in HSE06's gap passes into these energies. This capture is at the level (−1/−2), 0.31 eV above the valence-band top and 1.03 eV below the conduction-band bottom. That isn't among the levels above, since the state at a charge of −1 misses being stable by 0.45 eV where it comes nearest. In that state, with one unpaired electron and 37% of the atoms' spin on one Se and one Sb, it has 1 Sb at 2.61 Å, 3 Se at 2.81 to 3.04 Å and 2 Y at 2.99 Å. Stiff modes rule the phonons' mean energy, so the Huang–Rhys factor is a lower bound. In our tests in GaN, this method's emission peaks were 0.15 to 0.9 eV too low.", "No run was made at a positive charge, since the search stops where PBEsol shows no level of the defect's own for more holes, so such a state isn't ruled out.", "With the Fermi level less than 0.05 eV below the conduction-band bottom its energy is below zero, so it would form until it had pushed the Fermi level back."], "on_the_method": {"known_error": "This sort of defect wasn't checked systematically, but donors' levels deeper than 0.1 eV were 0.4 eV from measured ones on average, and anion vacancies' 0.6 eV; formation energies were 0.5 eV off for Schottky and Frenkel pairs, nearly all in halides, and a like calculation of neutral oxygen vacancies was 0.8 eV off."}}, "run_times": {"this_property": ["Our DFT code, r²SCAN single point, 2 runs (10 atoms): 13 s (36 k-points) and 20 s (140 k-points) on 4 vCPUs (AMD EPYC).", "Our DFT code, r²SCAN single point with band energies (10 atoms, 36 k-points, bands at 86 k-points): 12 s on 16 vCPUs (AMD EPYC).", "Our DFT code, r²SCAN single point with band energies, 2 runs (10 atoms, 36 k-points): 12 s (bands at 22 k-points) and 22 s (bands at 29 k-points) on 4 vCPUs (AMD EPYC).", "Our DFT code, HSE06 single point with band energies (10 atoms, 72 k-points, bands at 3 k-points): 4.0 min on 16 vCPUs (Intel Xeon).", "Our DFT code, r²SCAN single point with band energies (10 atoms, 72 k-points, bands at 4 k-points): 11 s on 4 vCPUs (Intel Xeon 6975P-C).", "Our DFT code, r²SCAN DFPT Γ-point phonons, permittivity and Born charges with their ground state (10 atoms, 96 k-points, further k-points of its own for the field's response): 68 s on 16 vCPUs (AMD EPYC).", "pydefect, finite-size charge corrections, 8 runs: 2 to 3 s each on 4 vCPUs (AMD EPYC), summing to 18 s.", "Its runs, timed or not, include those on the perfect crystal, and any on an element, but not those behind its hull of competing phases."]}}